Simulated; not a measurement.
{"title": "First ligand exchange, on hydroxylated monoclinic HfO₂(001), with 7.6 bridging OH per nm²: MoO₂Cl₂ binds at O–H and loses Cl as HCl", "sort": "first ligand exchange", "process": "Steps of this sort occur in a precursor's half-cycle of atomic layer deposition. These molecules and this surface are one of many combinations that were calculated for comparison, and need not be a working process.", "equation": "O–H* + MoO₂Cl₂ → O–MoO₂Cl* + HCl", "notation": "A star marks what is bound to the surface.", "surface": "hydroxylated monoclinic HfO₂(001), with 7.6 bridging OH per nm²", "molecules": ["MoO₂Cl₂, dichlorodioxomolybdenum", "HCl, hydrogen chloride"], "series": [{"series": "on several surfaces: MoO₂Cl₂ binds at X–H and loses Cl as HCl", "what_changes": "the surface", "here": "hydroxylated monoclinic HfO₂(001), with 7.6 bridging OH per nm²"}, {"series": "on hydroxylated monoclinic HfO₂(001), with 7.6 bridging OH per nm²: MoO₂Cl₂ loses one Cl after another, the first as it arrives from the gas", "what_changes": "the number of ligands already lost", "here": 0}], "method": {"slab": "The slab was cut from the bulk crystal, with 4 trilayers, of which the lowest is held. Water was split on it, at places that were sought with the learned potential PET-MAD and ranked in r²SCAN+rVV10. Its back has the same ending, which is held too. The cell has r²SCAN+rVV10's own lattice constants. For this record DFT relaxed all but the 36 held atoms of the slab's 120 (Hf₃₂H₁₆O₇₂), in a periodic cell of 10.18 by 10.37 Å at 90° (1.06 nm²) that is 27.5 Å high.", "dft": "Plane-wave PAW DFT in our DFT code, with a cutoff of 540 eV (around which the plane waves fade out), the Γ point alone, Gaussian smearing of 0.01 eV and a dipole correction. Each gas is one molecule in a box, at the same cutoff. Structures were converged on r²SCAN+rVV10's own forces, to 0.03 eV/Å unless a doubt says otherwise, by our optimiser, in which a learned potential only chooses the next point. Each energy is then a single point with a search for lower electronic states, magnetic ones included. The values in HSE06-D3(BJ), rev-vdW-DF2, RPBE and ωB97M-V are such single points on r²SCAN+rVV10's structures, and not those methods' own minima or saddles. RPBE has no dispersion term, so can put a state that dispersion binds, as it does a large adsorbed molecule, far too high.", "search": "Paths were searched with the potential PET-MAD (PET-MAD-S 1.6, learned from r²SCAN without spin), with D3(BJ) added. From 28 choices of reacting atoms it relaxed 207 poses with the bonds half made, tried to climb from 33 of them to saddles, and drove the bonds from 20 other starts, and found 11 paths, repeats included. The choices were of these sorts: at an OH bonded to two Hf, with that group's own hydrogen; at an OH bonded to two Hf, with the proton of a neighbour, an OH bonded to two Hf; at an O atom bonded to two Hf, with the proton of a neighbour, an OH bonded to two Hf; at an OH bonded to two Hf, with that group's own hydrogen, from a start that also touches an OH bonded to two Hf; at an OH bonded to two Hf, with that group's own hydrogen, from a start that also touches an O atom bonded to two Hf. A second learned potential made 183 further searches for saddles and relaxed 200 poses of the adsorbed gas. 6 of the lowest paths were then tried in DFT. The record gives one that runs downhill from the gas if there is one, and otherwise the lowest, preferring those without side reactions. Each saddle has a negative curvature in DFT, and was followed down on both sides. A lower path, or another reaction altogether, may exist. Any barrier between the gas and the path's start wasn't searched for in DFT.", "zero_point_terms": "They are harmonic, from the vibrations of 12 atoms at and around the reacting bonds, with all the others held. Each is for r²SCAN+rVV10's own states, and needn't suit a method whose value is between others.", "warnings": "The optimiser's points go through the program's interface for dynamics, which can warn of a trajectory's energy whenever the search jumps to an unrelated structure. A real change of electronic state at a given structure shows against its single point, and is then listed as a doubt."}, "known_errors": ["This sort of step missed our check against measurements. Against 4 measured apparent activation energies, of silanes with silica's OH and of water with Al–CH₃, with zero-point terms added, r²SCAN+rVV10 was off by 0.27 eV on average (31% of their mean size), and too low in 2. On the same structures the error was 0.26 eV (30%) in HSE06-D3(BJ), 0.28 eV (33%) in rev-vdW-DF2, 0.48 eV (56%) in RPBE. Of 5 differences over 0.3 eV between those cases, r²SCAN+rVV10 had the right sign in 3, and was off by 0.45 eV (55%) on average. One reference was measured in supercritical CO₂, and one is our slope through two measured rates. No barrier of a metal precursor, or on a nitride, was checked. As a rough test of energies, one molecule's ligand exchanges in r²SCAN+rVV10 released this share of a whole cycle's measured heat, which includes the film's condensation: 72% for Al₂O₃.", "In 97 random steps of this kind, searched with one potential, a second search with twice the tries found a path more than 0.1 eV lower, or one with no barrier, in 16, where barriers averaged 0.9 eV. Three slower ones hadn't ended, and neither search can find a mechanism that wasn't among its routes.", "On our structures, mostly of non-metals, VASP's single points repeated 133 of r²SCAN+rVV10's barriers to 0.008 eV on average (1% of their mean size), and 159 reaction energies to 0.012 eV (1%). A finer k-mesh moved such values by under 0.01 eV on average (under 1%), and by 0.17 eV at most.", "Energies are electronic ones, extrapolated to no smearing, with no zero-point, thermal or entropy terms and no spin–orbit coupling. They hold for this slab and coverage, and the slab's size wasn't varied for this case."], "doubts": ["Some of these results are doubtful; see the notes after them."], "reacting_bonds": {"site_and_mechanism": "at an OH bonded to two Hf, with the proton of a neighbour, an OH bonded to two Hf", "bonds_to_form": ["H110–Cl124", "Mo121–O113"], "bonds_to_break": ["O103–H110"], "bonds_free_to_break_or_stay": ["Mo121–Cl124"]}, "outcome": "Two saddles were found on the path.", "values": [{"quantity": "barrier", "definition": "The energy of saddle 1 less that of the path's start. It's the path's largest rise from a minimum to a later saddle.", "eV": null}, {"quantity": "saddle's energy from the gas", "definition": "The energy of saddle 1 less that of the reactants apart. It's negative where the saddle lies below the gas's level.", "eV": null}, {"quantity": "reverse barrier", "definition": "The energy of saddle 1 less that of the path's end. It's the largest such rise on the way back from the path's end.", "eV": null}, {"quantity": "adsorption energy", "definition": "The energy of the path's start less that of the reactants apart. It's negative where the gas binds, before it reacts. Only places near the reacting sites were searched.", "eV": {"r²SCAN+rVV10": -2.1, "HSE06-D3(BJ)": -2.22, "rev-vdW-DF2": -1.66, "RPBE": -0.22, "ωB97M-V": -2.11}, "agreement": "The slab's 4 methods with dispersion agree on the sign, and span 0.56 eV, or 27% of r²SCAN+rVV10's value. RPBE, without dispersion, has the same sign as r²SCAN+rVV10.", "zero_point_term_to_add_eV": {"r²SCAN+rVV10": 0.04}}, {"quantity": "reaction energy", "definition": "The energy of the products apart less that of the reactants apart. It's negative where the step releases energy. The surface after was relaxed from this path's end, and may not be in its lowest form.", "eV": {"r²SCAN+rVV10": -1.43, "HSE06-D3(BJ)": -1.46, "rev-vdW-DF2": -1.16, "RPBE": 0.0, "ωB97M-V": -1.54}, "agreement": "The slab's 4 methods with dispersion agree on the sign, and span 0.38 eV, or 27% of r²SCAN+rVV10's value.", "zero_point_term_to_add_eV": {"r²SCAN+rVV10": -0.12}}, {"quantity": "reaction energy before anything leaves", "definition": "The energy of the path's end less that of the reactants apart.", "eV": {"r²SCAN+rVV10": -1.81, "HSE06-D3(BJ)": -1.88, "rev-vdW-DF2": -1.52, "RPBE": -0.05, "ωB97M-V": -1.85}, "agreement": "The slab's 4 methods with dispersion agree on the sign, and span 0.36 eV, or 20% of r²SCAN+rVV10's value. RPBE, without dispersion, has the same sign as r²SCAN+rVV10.", "zero_point_term_to_add_eV": {"r²SCAN+rVV10": -0.07}}, {"quantity": "desorption energy of what leaves", "definition": "The energy of the products apart less that of the path's end. It includes the surface's relaxation afterwards, and no barrier to it was searched for.", "eV": {"r²SCAN+rVV10": 0.38, "HSE06-D3(BJ)": 0.42, "rev-vdW-DF2": 0.36, "RPBE": 0.05, "ωB97M-V": 0.31}, "agreement": "The slab's 4 methods with dispersion agree on the sign, and span 0.11 eV, or 29% of r²SCAN+rVV10's value. RPBE, without dispersion, has the same sign as r²SCAN+rVV10.", "zero_point_term_to_add_eV": {"r²SCAN+rVV10": -0.05}}], "notes": ["A separate search over sites and conformers found no product of this equation alone that lies more than 0.05 eV below this path's.", "No rate is given, since the barrier or the vibrations that were calculated don't support one.", "HSE06-D3(BJ)'s values are less sure, since the program warned of the path's start (dispersion reference change)."], "states": {"about": "All of these are r²SCAN+rVV10's, unless a key names another method. An atom's number is its place in the cell, and a bonded neighbour is any atom within about 1.3 times the sum of the covalent radii, which at a saddle can be a mere contact. Energies count from the surface before the step, with any arriving gas far away. An imaginary wavenumber is from DFT's curvature along a direction that the optimiser's model gave, so its size is a lower limit. Stiff vibrations are the harmonic ones above 1300 cm⁻¹, of the atoms around the reacting bonds alone. A slab's gap and edges are those of the whole thin slab at its k-points, surface states and underside included, so they aren't the material's own. Where a molecule has no bound empty level, its LUMO is a state of its box. The dipole is the whole cell's, and is positive where its positive end is on top.", "in_order": [{"state": "the surface before the step", "is": "a minimum", "lengths_Å": {"O103–H110": 0.98}, "stiff_vibrations_per_cm": [3487, 3848], "bonded_neighbours_Å": {"O103": "H110 0.98, Hf98 2.15, Hf93 2.18", "H110": "O103 0.98", "O113": "H118 0.96, Hf97 2.13, Hf93 2.20"}, "bader_charges_e": {"O103": -1.33, "H110": 0.62, "O113": -1.29}, "gap_eV": {"r²SCAN+rVV10": 4.83, "HSE06-D3(BJ)": 5.98}, "band_edges_from_the_vacuum_eV": {"r²SCAN+rVV10": {"highest_filled": -7.09, "lowest_empty": -2.26}, "HSE06-D3(BJ)": {"highest_filled": -7.83, "lowest_empty": -1.85}}, "dipole_e_Å": -0.01}, {"state": "the arriving gas", "is": "a molecule of MoO₂Cl₂", "lengths_Å": {"Mo121–Cl124": 2.25}, "bonded_neighbours_Å": {"Mo121": "O122 1.68, O123 1.68, Cl125 2.25, Cl124 2.25", "Cl124": "Mo121 2.25"}, "bader_charges_e": {"Mo121": 2.46, "Cl124": -0.48}, "homo_lumo_gap_eV": {"r²SCAN+rVV10": 4.18, "HSE06-D3(BJ)": 5.28}}, {"state": "the path's start", "is": "a minimum", "energy_eV": -2.1, "lengths_Å": {"H110–Cl124": 2.24, "Mo121–O113": 2.66, "O103–H110": 0.97, "Mo121–Cl124": 2.61}, "stiff_vibrations_per_cm": [3698, 3786], "bonded_neighbours_Å": {"O103": "H110 0.97, Hf93 2.10, Hf98 2.16", "H110": "O103 0.97", "O113": "H118 0.96, Hf97 2.23, Hf93 2.24", "Mo121": "O122 1.68, O123 1.75, O108 1.92, Cl125 2.28, Cl124 2.61", "Cl124": "Mo121 2.61, Hf98 2.94"}, "bader_charges_e": {"O103": -1.3, "H110": 0.6, "O113": -1.3, "Mo121": 2.61, "Cl124": -0.67, "sum over the atoms from the gas": -0.25}, "gap_eV": {"r²SCAN+rVV10": 2.69, "HSE06-D3(BJ)": 3.76}, "dipole_e_Å": -0.34, "other_bonds_since_the_reactants": "Hf97–O123, Hf98–Cl124 and O108–Mo121 formed"}, {"state": "saddle 1", "is": "a saddle", "energy_eV": -0.27, "lengths_Å": {"H110–Cl124": 1.29, "Mo121–O113": 2.42, "O103–H110": 3.02, "Mo121–Cl124": 3.32}, "angles_deg": {"O103–H110–Cl124": 88, "Mo121–Cl124–H110": 67, "Cl124–Mo121–O113": 97}, "imaginary_wavenumber_per_cm": 108, "stiff_vibrations_per_cm": [2824, 3764], "bonded_neighbours_Å": {"O103": "Hf93 1.95, Hf98 2.02", "H110": "Cl124 1.29", "O113": "H118 0.97, Hf97 2.16, Hf93 2.37, Mo121 2.42", "Mo121": "O122 1.69, O123 1.71, O108 1.86, O113 2.42, Cl125 2.31", "Cl124": "H110 1.29, Hf98 3.15"}, "bader_charges_e": {"O103": -1.3, "H110": 0.34, "O113": -1.29, "Mo121": 2.61, "Cl124": -0.32}, "gap_eV": {"r²SCAN+rVV10": 2.91, "HSE06-D3(BJ)": 3.99}, "dipole_e_Å": -0.1, "other_bonds_since_the_reactants": "Hf97–O123, Hf98–Cl124 and O108–Mo121 formed"}, {"state": "intermediate 1", "is": "a minimum", "energy_eV": -0.45, "lengths_Å": {"H110–Cl124": 1.35, "Mo121–O113": 2.24, "O103–H110": 3.85, "Mo121–Cl124": 3.64}, "other_bonds_since_the_reactants": "Hf98–Cl124 and O108–Mo121 formed"}, {"state": "saddle 2", "is": "a saddle", "energy_eV": -0.44, "lengths_Å": {"H110–Cl124": 1.32, "Mo121–O113": 2.26, "O103–H110": 4.09, "Mo121–Cl124": 3.83}, "angles_deg": {"O103–H110–Cl124": 79, "Mo121–Cl124–H110": 36, "Cl124–Mo121–O113": 124}, "imaginary_wavenumber_per_cm": 31, "stiff_vibrations_per_cm": [2345, 3759], "bonded_neighbours_Å": {"O103": "Hf93 1.97, Hf98 2.03", "H110": "Cl124 1.32", "O113": "H118 0.97, Hf97 2.16, Hf93 2.38, Mo121 2.26", "Mo121": "O123 1.68, O122 1.72, O108 1.92, O113 2.26, Cl125 2.28", "Cl124": "H110 1.32"}, "bader_charges_e": {"O103": -1.31, "H110": 0.41, "O113": -1.3, "Mo121": 2.63, "Cl124": -0.42}, "gap_eV": {"r²SCAN+rVV10": 3.01, "HSE06-D3(BJ)": 4.11}, "dipole_e_Å": -0.34, "other_bonds_since_the_reactants": "O108–Mo121 formed"}, {"state": "the path's end", "is": "a minimum", "energy_eV": -1.81, "lengths_Å": {"H110–Cl124": 1.31, "Mo121–O113": 2.21, "O103–H110": 4.29, "Mo121–Cl124": 4.43}, "stiff_vibrations_per_cm": [2492, 3770], "bonded_neighbours_Å": {"O103": "Hf93 2.03, Hf98 2.15, Mo121 2.12", "H110": "Cl124 1.31", "O113": "H118 0.97, Hf97 2.19, Hf93 2.40, Mo121 2.21", "Mo121": "O123 1.69, O122 1.77, O108 1.97, O103 2.12, O113 2.21, Cl125 2.38", "Cl124": "H110 1.31"}, "bader_charges_e": {"O103": -1.32, "H110": 0.4, "O113": -1.3, "Mo121": 2.72, "Cl124": -0.4}, "gap_eV": {"r²SCAN+rVV10": 2.83, "HSE06-D3(BJ)": 3.95}, "dipole_e_Å": -0.46, "other_bonds_since_the_reactants": "Hf98–O122, O103–Mo121 and O108–Mo121 formed"}, {"state": "the surface after the step", "is": "a minimum", "lengths_Å": {"Mo121–O113": 2.23}, "stiff_vibrations_per_cm": [3776], "bonded_neighbours_Å": {"O103": "Hf93 2.03, Hf98 2.15, Mo121 2.12", "O113": "H118 0.96, Hf97 2.18, Hf93 2.39, Mo121 2.23", "Mo121": "O123 1.69, O122 1.75, O108 1.98, O103 2.12, O113 2.23, Cl125 2.37"}, "bader_charges_e": {"O103": -1.32, "O113": -1.3, "Mo121": 2.71}, "gap_eV": {"r²SCAN+rVV10": 3.05, "HSE06-D3(BJ)": 4.17}, "band_edges_from_the_vacuum_eV": {"r²SCAN+rVV10": {"highest_filled": -7.6, "lowest_empty": -4.56}, "HSE06-D3(BJ)": {"highest_filled": -8.35, "lowest_empty": -4.18}}, "dipole_e_Å": -0.36, "other_bonds_since_the_reactants": "Hf98–O122, O103–Mo121 and O108–Mo121 formed"}, {"state": "the leaving gas", "is": "a molecule of HCl", "lengths_Å": {"H110–Cl124": 1.28}, "stiff_vibrations_per_cm": [2970], "bonded_neighbours_Å": {"H110": "Cl124 1.28", "Cl124": "H110 1.28"}, "bader_charges_e": {"H110": 0.29, "Cl124": -0.29}, "homo_lumo_gap_eV": {"r²SCAN+rVV10": 7.77, "HSE06-D3(BJ)": 8.29}}]}, "structures": {"about": "Positions in Å of the reacting groups and the atoms that hold them, with the vacuum along +z. The slab is periodic in its plane, so two bonded atoms may be printed a cell apart. The minima and saddles are r²SCAN+rVV10's.", "the path's start": "Hf93 6.77 7.90 15.51; Hf97 8.88 10.59 15.86; Hf98 3.72 10.62 15.89; O103 5.44 9.36 16.21; O108 7.23 11.60 16.72; H110 5.78 9.66 17.06; O113 7.79 9.10 17.11; H118 8.31 8.47 17.62; Mo121 7.61 11.30 18.58; O122 7.59 12.78 19.36; O123 9.27 11.10 18.06; Cl124 5.00 11.23 18.46; Cl125 7.41 9.75 20.24", "saddle 1": "Hf93 6.65 8.05 15.59; Hf97 8.92 10.57 15.78; Hf98 3.82 10.51 15.86; O103 5.46 9.43 16.30; O108 7.30 11.59 16.82; H110 5.08 10.14 19.21; O113 7.99 9.21 17.17; H118 8.51 8.50 17.56; Mo121 7.88 11.19 18.54; O122 7.61 12.63 19.39; O123 9.55 11.16 18.18; Cl124 4.57 11.27 18.83; Cl125 7.33 9.59 20.11", "saddle 2": "Hf93 6.63 8.06 15.60; Hf97 8.94 10.54 15.71; Hf98 3.82 10.52 15.86; O103 5.52 9.51 16.34; O108 7.52 11.58 16.80; H110 5.03 12.17 19.41; O113 8.06 9.18 17.14; H118 8.56 8.46 17.54; Mo121 7.41 10.82 18.57; O122 6.66 12.17 19.30; O123 8.99 10.84 19.15; Cl124 3.78 11.90 19.09; Cl125 6.31 9.12 19.62", "the path's end": "Hf93 6.71 7.92 15.51; Hf97 8.87 10.57 15.77; Hf98 3.78 10.60 15.91; O103 5.63 9.53 16.13; O108 7.35 11.55 16.80; H110 3.85 12.14 19.04; O113 7.96 9.15 17.16; H118 8.37 8.46 17.69; Mo121 6.29 10.36 17.96; O122 4.74 11.19 17.89; O123 7.03 10.78 19.42; Cl124 3.29 13.01 19.84; Cl125 5.59 8.25 18.81"}, "notes_on_the_results": {"doubts": ["Another proposed path, which might be lower, came to nothing in DFT. It reacted in another way first."]}, "run_times": ["search for the step's paths with the learned potential PET-MAD and D3(BJ) (125 atoms): 4,615 s on 16 vCPUs (AMD EPYC).", "first guesses at the step's saddles with the learned potential PET-MAD and D3(BJ) (125 atoms): 467 s on 16 vCPUs (AMD EPYC).", "searches for saddles and their ends with a learned potential, and not DFT, 3 runs (125 atoms): 42 to 283 s each on one shared H100.", "turning groups about their bonds, with no energies: 2 s on 4 vCPUs (Intel Xeon).", "relaxations with a learned potential, and not DFT, 2 runs (123 to 125 atoms): 25 to 48 s each on one shared H100.", "checks of the proposed structures with the learned potential PET-MAD and D3(BJ), 2 runs (125 atoms): 34 to 432 s each on 8 vCPUs (AMD EPYC, Intel Xeon).", "r²SCAN+rVV10 relaxation in our DFT code, with the learned potential PET-MAD choosing the steps, 10 runs (120 to 125 atoms): 39 to 109 s each on 16 vCPUs (AMD EPYC).", "r²SCAN+rVV10 single point in our DFT code, with a search for lower electronic states, 15 runs (120 to 125 atoms): 98 to 371 s each on 16 vCPUs (AMD EPYC, Intel Xeon).", "r²SCAN+rVV10 relaxation of a molecule in our DFT code, with the learned potential PET-MAD choosing the steps, 2 runs (2 to 5 atoms): 17 to 29 s each on 8 vCPUs (AMD EPYC).", "r²SCAN+rVV10 single point of a molecule in our DFT code, with a search for lower electronic states, 2 runs (2 to 5 atoms): 25 to 29 s each on 8 vCPUs (AMD EPYC).", "r²SCAN+rVV10 search for saddles and their ends in our DFT code, with the learned potential PET-MAD choosing the steps (125 atoms): 7,226 s on 16 vCPUs (AMD EPYC).", "search for the lowest product with the learned potential PET-MAD and D3(BJ) (125 atoms): 526 s on 16 vCPUs (AMD EPYC).", "rev-vdW-DF2 single point of a molecule in our DFT code, with a search for lower electronic states, 2 runs (2 to 5 atoms): 18 s each on 8 vCPUs (AMD EPYC, Intel Xeon).", "RPBE single point of a molecule in our DFT code, with a search for lower electronic states, 2 runs (2 to 5 atoms): 9 to 11 s each on 8 vCPUs (AMD EPYC).", "HSE06-D3(BJ) single point of a molecule in our DFT code, with a search for lower electronic states, 2 runs (2 to 5 atoms): 18 to 19 s each on 8 vCPUs (AMD EPYC).", "ωB97M-V single point of a molecule in our DFT code, with a search for lower electronic states, 2 runs (2 to 5 atoms): 39 to 45 s each on 8 vCPUs (AMD EPYC).", "rev-vdW-DF2 single point in our DFT code, with a search for lower electronic states (120 atoms): 36 s on 16 vCPUs (AMD EPYC).", "RPBE single point in our DFT code, with a search for lower electronic states (120 atoms): 29 s on 16 vCPUs (AMD EPYC).", "HSE06-D3(BJ) single point in our DFT code, with a search for lower electronic states (120 atoms): 23 s on one H200.", "ωB97M-V single point in our DFT code, with a search for lower electronic states (120 atoms): 43 s on one H200.", "rev-vdW-DF2 single points on 5 structures in our DFT code, with a search for lower electronic states (125 atoms): 426 s on 16 vCPUs (AMD EPYC).", "RPBE single points on 5 structures in our DFT code, with a search for lower electronic states (125 atoms): 244 s on 16 vCPUs (AMD EPYC).", "HSE06-D3(BJ) single points on 5 structures in our DFT code, with a search for lower electronic states (125 atoms): 84 s on one H200.", "ωB97M-V single points on 5 structures in our DFT code, with a search for lower electronic states (125 atoms): 196 s on one H200.", "r²SCAN+rVV10 force constants by finite differences in our DFT code, 6 runs (120 to 125 atoms): 515 to 1,156 s each on 16 vCPUs (AMD EPYC, Intel Xeon).", "r²SCAN+rVV10 force constants by finite differences in our DFT code, 2 runs (2 to 5 atoms): 40 to 70 s each on 8 vCPUs (AMD EPYC)."]}